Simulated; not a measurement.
{"step": "Mo(CH3NCH2)(N(CH3)2)3* → Mo(N(CH3)2)3* + CH3NCH2*", "face": "Mo(321)", "about": "Part of a network of reactions for the thermal atomic layer deposition of Mo on itself. The slab was cut from the crystal at rev-vdW-DF2's lattice (a = 3.149 Å), and is 8.2 Å thick, with its lowest 45% of atoms held. It has narrow (110) terraces, between close-packed steps. In rev-vdW-DF2's tests of this slab with Cl, CO and an adatom, a finer k-mesh than the energies' moved an energy of adsorption by up to 0.02 eV (0.9%), a wider cell (where the site was the same) by 0.010 eV (0.5%), and more held layers by 0.007 eV (0.4%), where the percentages are of those energies' mean size.", "method": "Plane-wave PAW DFT in our DFT code. rev-vdW-DF2 made the structures and vibrations, from starts that learned potentials proposed, and r²SCAN+rVV10, optB88-vdW and RPBE are single points on those structures. optB88-vdW is close kin to rev-vdW-DF2, so their agreement shows little, and RPBE has no dispersion, so it binds large fragments too weakly. A star marks what is adsorbed. Each fragment is alone in its cell on a clean face, where a film that grows is crowded and rough. Energies are electronic, with no zero-point energy unless they say so. The slab is Mo99, with its lowest 45 atoms held, in a cell of 1.67 nm² by 27.5 Å, with a dipole correction. Its k-mesh is 2×2 shifted for structures and 2×2 shifted for energies, which are extrapolated from a Gaussian smearing of 0.2 eV. Each energy had a search for lower electronic states. rev-vdW-DF2's also tested for a magnet, and the other methods have spin only where it found one. Wavenumbers are with the slab held still, so by the reduced mass the stretch of a bond to one of its atoms is too low, by up to about half where that atom is much the lighter. Reactants and products are each at their lowest found, and apart, from runs that aren't among those timed here. Atoms count as bonded within 1.22 times the sum of their covalent radii plus 0.1 Å, and hollows of different stacking aren't told apart.", "search": "The learned potential PET-MAD began 18 scans and 40 guesses with the bonds half made, and refined the lowest, which it also tried at 24 other places. Another learned potential climbed from 32 copies of the lowest tops. DFT tried 4 of the lowest paths, and a lower one may exist. Moves between sites and conformers are taken to be faster than the step. One calculator jumped between all these structures, which is the likely cause of any warning on its trajectory's energy.", "known_errors": ["Against 15 barriers of small molecules on Ru, Rh, Ir and NiAl, derived from measurements (three are those of functionals that match molecular beams, one of them RPBE), the mean absolute error was 0.41 eV (46% of the mean size) in rev-vdW-DF2, 0.50 (55%) in r²SCAN+rVV10, 0.35 (39%) in optB88-vdW and 0.16 (18%) in RPBE. On average rev-vdW-DF2 put the 7 from the gas 0.56 eV (77%) too low, the 5 splittings on the surface 0.29 eV (31%) too low and the 3 recombinations 0.28 eV (22%) too high. In rev-vdW-DF2, 29 differences between them of over 0.2 eV (0.87 on average) were 58% off, and 86% had the right sign. So rev-vdW-DF2 missed our pass mark (0.2 eV and 25%, with differences under 50% off and 85% right in sign). RPBE met it. Trends between faces are barely tested. No measured case had a halogen, a precursor or a large ligand, or was on Mo or a silicide.", "In all 26 whole reactions that were checked against tabulated enthalpies (of metal halides, carbonyls and RuO₄), all four methods put the way from the gaseous precursor to the film too far uphill, by a mean 1.6 to 1.9 eV a molecule (47% to 57% of the mean size). Their spread doesn't show this error, and how it's shared among the steps is unknown.", "A random 162 steps were searched again on PET-MAD alone, about three times as hard and from another seed. In rev-vdW-DF2 its top was over 0.1 eV lower (about 14% of a typical barrier) in 24, and that much higher in 11. Only 10 of the lower ones were converged saddles that lead to the products, and those were at most 0.5 eV lower.", "As a test of the program alone, VASP made r²SCAN+rVV10 single points on the same structures for 1099 steps of smaller fragments without spin. Its barriers differed from our DFT code's by a mean 0.004 eV (0.6% of their mean size), and by at most 0.03."], "outcome": "The top is a saddle that was converged on DFT's forces, with a negative curvature along its mode. DFT relaxations from its two sides gave the structures before and after it. Those could stop at 0.05 eV/Å, so either may be a shelf and no true minimum.", "top_above_the_reactants_eV": {"rev-vdW-DF2": 0.32, "r²SCAN+rVV10": 0.36, "optB88-vdW": 0.46, "RPBE": 1.13, "range": "0.81 eV, 143% of their mean size (0.14 eV without RPBE)"}, "reaction_energy_eV": {"rev-vdW-DF2": -1.8, "r²SCAN+rVV10": -1.95, "optB88-vdW": -1.62, "RPBE": -1.38, "range": "0.57 eV, 34% of their mean size (0.33 eV without RPBE)", "signs": "agree"}, "rates": {"about": "By transition-state theory, at kT/h over the highest in free energy of the top and the two sides, with no tunnelling, diffusion or count of equivalent paths. Where two fragments meet, a constant is per site, and is to be multiplied by both coverages. The adsorbate's atoms vibrate harmonically on a rigid slab, with imaginary modes and those under 50 cm⁻¹ raised to that, which understates the entropy of what is loosely bound.", "°C": [200, 300, 400], "forward": {"rev-vdW-DF2_zero_point_change_to_the_top_eV": -0.13, "rev-vdW-DF2_prefactor_over_the_top_at_300_°C_per_s": "6.6e+11", "log10_rate_constant_per_s": {"rev-vdW-DF2": [9.8, 10.2, 10.4], "r²SCAN+rVV10": [9.4, 9.8, 10.1], "optB88-vdW": [8.3, 8.9, 9.4], "RPBE": [1.2, 3.1, 4.4], "range": [8.6, 7.1, 6.0], "range_without_RPBE": [1.5, 1.3, 1.0]}}, "backward": {"rev-vdW-DF2_zero_point_change_to_the_top_eV": -0.05, "rev-vdW-DF2_prefactor_over_the_top_at_300_°C_per_s": "1.9e+12", "log10_rate_constant_per_s": {"rev-vdW-DF2": [-9.7, -5.9, -3.2], "r²SCAN+rVV10": [-11.8, -7.6, -4.6], "optB88-vdW": [-9.4, -5.6, -3.0], "RPBE": [-13.8, -9.3, -6.1], "range": [4.4, 3.7, 3.1], "range_without_RPBE": [2.4, 2.0, 1.6]}}}, "in_rev-vdW-DF2": {"apart": {"Mo(CH3NCH2)(N(CH3)2)3*": "Mo to 3 Mo; C to 2 Mo; N to 1 Mo (×3)", "Mo(N(CH3)2)3*": "Mo to 6 Mo; N to 1 Mo (×3); C to 1 Mo", "CH3NCH2*": "C to 3 Mo; H to 1 Mo; N to 2 Mo"}, "along_the_path": {"before": {"eV_against_the_top_on_the_structures_mesh": -0.27, "parting_Mo1–N5_Å": 2.25, "bonded": "Mo to 6 Mo; C to 3 Mo; H to 1 Mo (×3); N to 1 Mo (×3); C to 1 Mo"}, "top": {"eV_against_the_top_on_the_structures_mesh": 0.0, "parting_Mo1–N5_Å": 2.71, "bonded": "Mo to 6 Mo; C to 2 Mo; H to 1 Mo; N to 1 Mo (×3); C to 1 Mo"}, "after": {"eV_against_the_top_on_the_structures_mesh": -0.66, "parting_Mo1–N5_Å": 3.72, "bonded": "Mo to 6 Mo; C to 2 Mo; H to 1 Mo; N to 2 Mo; N to 1 Mo (×2); C to 1 Mo"}}, "at_the_top": {"bonds_to_the_slab_Å": {"Mo1–Mo(s)": [2.68, 2.76, 2.83, 3.13, 3.17, 3.25], "C2–Mo(s)": [2.25, 2.4], "H3–Mo(s)": [2.06], "N5–Mo(s)": [2.1], "N14–Mo(s)": [2.21], "N32–Mo(s)": [2.11], "C33–Mo(s)": [2.56]}, "own_bonds_Å": {"C2–H3": 1.17, "C2–N5": 1.44, "N5–C6": 1.46, "Mo1–N14": 2.24, "C10–N14": 1.46, "N14–C15": 1.46, "Mo1–N23": 2.04, "C19–N23": 1.45, "N23–C24": 1.45, "Mo1–N32": 2.33, "C28–N32": 1.48, "N32–C33": 1.45}, "bader_charge_e": -1.35, "bader_charges_e": {"Mo1": 1.05, "C2": -0.09, "N5": -1.06, "C6": 0.32, "C10": 0.3, "N14": -1.08, "C15": 0.27, "C19": 0.34, "N23": -1.03, "C24": 0.35, "C28": 0.29, "N32": -1.07, "C33": 0.25}, "work_function_eV": {"clean": 4.46, "with_it": 3.6}, "d_band_centre_of_the_bonded_atoms_when_clean_eV": -0.19, "largest_move_of_a_slab_atom_Å": 0.21, "wavenumbers_cm-1": "152i 60 70 89 107 124 137 142 153 157 167 184 194 208 210 211 220 224 235 242 258 262 275 285 293 310 318 321 345 369 388 404 432 471 480 500 512 523 597 859 880 901 927 988 998 1012 1021 1039 1039 1043 1047 1085 1088 1089 1091 1097 1107 1108 1144 1155 1169 1175 1198 1297 1317 1343 1364 1368 1372 1386 1389 1393 1396 1396 1405 1410 1417 1421 1425 1430 1434 1441 1452 1458 1481 2043 2625 2658 2736 2751 2790 2820 2828 2858 2860 2861 2869 2885 2888 2888 2890 2904 2937 2950 2960 3012 3036 3042", "structure_Å": "Mo1 0.00 0.00 1.17; C2 -3.38 -1.18 0.74; H3 -2.61 -2.05 0.62; H4 -4.11 -1.59 1.47; N5 -2.71 0.00 1.20; C6 -3.29 0.56 2.43; H7 -3.88 1.48 2.23; H8 -4.00 -0.16 2.88; H9 -2.51 0.79 3.16; C10 1.35 2.79 2.14; H11 1.27 3.90 2.14; H12 1.60 2.49 3.18; H13 2.20 2.52 1.49; N14 0.11 2.18 1.66; C15 -0.98 2.84 2.38; H16 -1.96 2.49 2.02; H17 -0.93 2.69 3.47; H18 -0.92 3.96 2.23; C19 -1.30 -1.74 3.34; H20 -2.30 -1.53 3.79; H21 -0.76 -2.39 4.06; H22 -1.48 -2.33 2.43; N23 -0.55 -0.54 3.05; C24 -0.16 0.13 4.28; H25 0.58 0.92 4.08; H26 0.27 -0.57 5.02; H27 -1.04 0.60 4.78; C28 2.13 -1.64 3.04; H29 1.31 -2.35 2.91; H30 3.08 -2.19 2.97; H31 2.07 -1.21 4.06; N32 2.09 -0.57 2.02; C33 3.26 0.26 2.23; H34 4.20 -0.38 2.25; H35 3.27 0.77 3.22; H36 3.34 1.07 1.47; Mo(s) -0.46 -0.70 -1.46; Mo(s) 1.87 0.66 -1.41; Mo(s) -2.42 0.96 -0.64; Mo(s) -0.11 2.26 -0.53; Mo(s) -0.25 -2.90 0.02; Mo(s) 1.99 -1.46 0.11; Mo(s) -2.84 -2.03 -1.43; Mo(s) -4.91 -0.45 -0.74; Mo(s) 4.52 -0.08 0.03"}}, "notes": ["Whatever has over nine atoms other than H is in a wider cell than the rest. Each energy is taken against its own cell's clean slab."], "run_times": ["a search for a fragment's poses with the learned potential PET-MAD (135 atoms): 2,334 s on 16 vCPUs (Intel Xeon).", "a search for a step's saddles with the learned potential PET-MAD (135 atoms): 1,314 s on 16 vCPUs (Intel Xeon).", "rev-vdW-DF2 search for a saddle and its ends in our DFT code, with the learned potential PET-MAD choosing the steps, 2 runs (135 atoms): 2,369 to 4,727 s each on 16 vCPUs (AMD EPYC, Intel Xeon).", "rev-vdW-DF2 relaxation of a slab in our DFT code (99 atoms): 82 s on 16 vCPUs (AMD EPYC).", "rev-vdW-DF2 single point on a slab in our DFT code, with a search for lower electronic states, 3 runs (99 to 135 atoms): 55 to 964 s each on 16 vCPUs (AMD EPYC, Intel Xeon).", "r²SCAN+rVV10 single point on a slab in our DFT code, with a search for lower electronic states, 2 runs (99 to 135 atoms): 239 to 568 s each on 16 vCPUs (AMD EPYC, Intel Xeon).", "optB88-vdW single point on a slab in our DFT code, with a search for lower electronic states, 2 runs (99 to 135 atoms): 96 to 105 s each on 16 vCPUs (AMD EPYC).", "RPBE single point on a slab in our DFT code, with a search for lower electronic states, 2 runs (99 to 135 atoms): 40 to 191 s each on 16 vCPUs (AMD EPYC, Intel Xeon).", "searches for saddles and their ends with a learned potential, and not DFT (135 atoms): 29 s on one shared H100.", "rev-vdW-DF2 force constants of an adsorbate by finite differences in our DFT code, 6 runs (135 atoms): 1,359 to 4,432 s each on 16 vCPUs (AMD EPYC, Intel Xeon)."]}